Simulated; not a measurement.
{"material": "amorphous SiO₂/largely crystalline HfO₂ with an oxide layer of 75% Mg and 25% Zr", "family": "dipole layers between amorphous silica and largely crystalline hafnia", "design": {"dopant": "Zr", "codopant": "Mg", "share": 75}, "added_cations_1e14_per_cm2": {"Mg": 5.44, "Zr": 1.81}, "method": "Learned potentials made this structure. NEP89 quenched the two films, and PET-MAD relaxed them, and then, with every mass set to 25 u, melted the middle of the stack at 5000 K, held it at 3200 K for 4.5 ps, cooled it to 1400 K in 9 ps and then to 100 K, and relaxed it. r²SCAN at 500 eV (PAW, Γ point, dipole correction) then relaxed it for up to 12 steps, towards 0.12 eV/Å. Atoms tagged 0 stayed where the potentials put them, and those tagged 2 moved as one body. The undoped stacks' and crystalline oxides' values were calculated beforehand in the DFT code, with the same PAW files. A threshold shift is the vacuum step of a blank, which is the same stack with a layer of HfO₂, less this stack's.", "check_against_measurements": "This method missed its check: for six elements, differences between mean shifts were 0.32 V off, where 0.25 was allowed and predicting no change gives 0.44. That supports a large change's direction, and not its size. The other quantities are unchecked. No measured shift was compared for Zr.", "limits": "There is no silicon channel, gate metal or fixed charge, and the layer was put at the interface by hand. The potentials have no explicit long-range electrostatics. PET-MAD's energies favour large dipoles more than r²SCAN's do, so it probably exaggerates differences between layers. The slab's free faces can set its gap. The melt's height is fixed by an assumed volume for each oxide, which the added thickness mostly repeats.", "note": "This is one small glass. Its step scatters from glass to glass by 0.6 to 1.2 V, depending on the layer, so only the mean of many is a prediction. A state's shares are as the DFT code divides it among the atoms, and another division would give other shares.", "zero_of_the_shifts": "The blank only adds HfO₂ to HfO₂, which should shift nothing, yet its vacuum step lies 0.26 ± 0.05 V from that of the stack with no layer, for an unknown cause. So the zero of these shifts is unsure by about that much, and those from the blank were mostly more negative than the measured ones. This layer's mean shift is negative from the blank and positive from the stack with no layer, so the calculation doesn't show which way it moves a threshold.", "threshold_shift_of_all_cells_V": {"mean": -0.155, "standard_error": 0.074, "cells": 128, "mean_from_the_stack_with_no_layer": 0.11}, "r2SCAN": {"vacuum_step_hafnia_less_silica_eV": -0.156, "slab_gap_eV": 4.153, "highest_filled_state_shares": {"Si": 0.0, "O": 0.95, "Hf": 0.03, "Mg": 0.01, "Zr": 0.01}, "lowest_empty_state_shares": {"Si": 0.01, "O": 0.36, "Hf": 0.21, "Mg": 0.01, "Zr": 0.41}, "threshold_shift_V": -1.111, "largest_force_left_eV_per_angstrom": 0.105, "dopants": {"Mg": {"effective_coordination_number": 3.97, "oxygen_bond_angstrom": 1.984, "share_of_its_oxygens_on_Si": 0.7, "share_of_its_oxygens_on_Hf": 0.35}, "Zr": {"effective_coordination_number": 5.1, "oxygen_bond_angstrom": 2.077, "share_of_its_oxygens_on_Si": 0.3, "share_of_its_oxygens_on_Hf": 0.7}}, "Si_O_Si_bridges": 41, "oxygens_on_one_Si": 14, "O_O_bonds": 0}, "structure_from_the_learned_potentials": {"cell_angstrom": [10.5, 10.5, 28.0], "elements": "Si O Si O O O O O O Si O O Si O O O Si O O O Si O O O Si O O O O O Si O Si Si Si Si Si Si O O O O O Si Si O O O Si O O Si O Si Si O O Si O Si O O O O Si O O O O O Si O O O O Hf O O O O Hf O O Hf O Hf Hf O O O O O Hf O Hf O Hf O Hf Hf Hf O Hf O Hf O Hf O Hf O O Hf O O Hf O Hf O O O O O O Hf Hf Hf Hf O O O O Hf O O O O O O O O O Hf O O O O O O Mg O Mg Zr O O Mg Mg Zr Mg O O Mg O", "tags": "110101100111101110000000111110101111000111001001001010011001101110010001122221121222121211112112111212122211222112112211121112211222222211112212111111111111111111", "positions_angstrom": [[10.009, 6.275, 14.469], [9.321, 5.556, 13.191], [9.562, 9.841, 6.29], [0.432, 9.269, 11.493], [8.583, 8.67, 5.682], [0.396, 4.109, 11.694], [1.294, 1.517, 11.734], [3.155, 3.699, 7.845], [9.185, 4.072, 5.585], [3.544, 5.236, 11.349], [2.198, 10.458, 9.894], [10.165, 0.649, 9.79], [7.539, 8.063, 9.543], [2.905, 9.26, 7.577], [4.167, 8.832, 9.738], [5.742, 3.551, 9.624], [2.671, 9.095, 9.176], [1.441, 1.63, 7.28], [7.373, 2.01, 5.764], [2.531, 6.176, 7.295], [7.741, 3.559, 6.216], [5.068, 5.57, 7.574], [2.299, 7.861, 5.354], [6.284, 1.317, 8.036], [0.854, 0.292, 10.723], [1.29, 2.963, 9.553], [9.138, 8.564, 9.712], [5.022, 4.873, 11.789], [9.278, 2.313, 17.368], [8.574, 0.166, 7.306], [5.484, 9.137, 13.663], [7.752, 3.458, 7.871], [5.163, 9.763, 10.679], [6.791, 2.626, 8.901], [7.953, 2.658, 11.668], [9.685, 5.161, 11.698], [7.122, 0.737, 6.779], [2.515, 6.272, 5.677], [0.587, 4.054, 7.3], [2.251, 3.163, 16.763], [10.38, 5.121, 15.536], [3.446, 5.572, 9.72], [2.121, 0.061, 5.376], [1.067, 1.28, 5.711], [8.233, 8.787, 14.684], [4.037, 5.784, 5.2], [10.129, 0.573, 5.377], [1.413, 8.03, 9.477], [3.575, 5.255, 8.129], [0.416, 9.106, 6.801], [8.329, 4.276, 11.21], [7.108, 8.424, 6.38], [10.184, 6.531, 10.919], [5.492, 5.781, 6.014], [1.964, 9.177, 6.251], [6.762, 9.462, 10.043], [5.046, 9.02, 12.104], [1.657, 3.068, 8.017], [7.347, 8.009, 7.94], [1.44, 3.028, 11.148], [7.205, 6.774, 10.31], [6.373, 9.893, 6.221], [2.816, 6.312, 12.282], [2.931, 3.62, 11.468], [0.059, 8.028, 10.391], [0.985, 2.749, 5.002], [1.237, 5.369, 5.129], [7.713, 1.981, 10.128], [6.233, 7.219, 5.748], [6.572, 4.59, 5.688], [0.334, 4.105, 5.7], [7.004, 8.547, 13.668], [0.496, 2.019, 15.086], [2.357, 8.228, 21.177], [0.594, 3.295, 22.992], [4.106, 7.115, 21.464], [5.851, 5.708, 20.978], [5.524, 0.176, 14.138], [4.33, 6.988, 19.424], [7.61, 0.488, 22.929], [9.31, 5.798, 18.849], [4.102, 3.299, 22.991], [0.6, 0.486, 22.935], [4.099, 1.864, 21.466], [3.947, 2.42, 14.772], [0.606, 7.112, 21.471], [0.764, 8.175, 17.704], [7.598, 3.298, 22.988], [0.14, 10.014, 17.967], [7.503, 1.866, 19.269], [0.318, 4.556, 18.335], [7.798, 2.109, 15.19], [9.348, 4.448, 22.565], [9.348, 9.826, 14.135], [5.815, 5.554, 18.801], [2.344, 0.452, 20.98], [9.322, 0.844, 18.797], [8.912, 7.333, 14.965], [7.324, 8.29, 17.739], [2.348, 4.447, 22.566], [2.267, 0.421, 18.767], [5.85, 2.979, 21.17], [2.349, 1.192, 15.124], [4.098, 5.739, 22.932], [0.596, 1.861, 21.463], [4.112, 8.547, 22.992], [5.888, 0.514, 18.773], [2.187, 7.604, 16.371], [5.851, 4.449, 22.56], [7.605, 8.548, 22.99], [5.856, 8.232, 21.169], [5.978, 2.086, 14.39], [0.698, 6.93, 19.303], [9.349, 5.708, 20.985], [4.05, 4.035, 16.349], [3.53, 5.544, 17.71], [9.359, 9.7, 22.561], [9.359, 8.229, 21.177], [5.391, 9.205, 18.027], [0.669, 1.617, 19.355], [5.983, 3.787, 15.605], [0.61, 8.544, 22.998], [5.89, 6.825, 17.235], [7.194, 2.953, 17.088], [0.32, 3.464, 16.578], [7.601, 1.864, 21.459], [5.858, 9.697, 22.561], [7.807, 9.898, 18.817], [2.509, 8.906, 18.611], [5.853, 0.455, 20.978], [7.597, 5.74, 22.937], [7.606, 7.115, 21.465], [4.102, 0.488, 22.934], [2.347, 2.976, 21.18], [9.354, 0.454, 20.974], [2.342, 5.703, 20.982], [5.381, 3.776, 18.048], [7.797, 4.679, 18.156], [4.044, 1.283, 19.301], [6.494, 2.653, 12.441], [0.6, 5.736, 22.942], [2.357, 9.697, 22.566], [6.0, 1.37, 17.025], [9.348, 2.982, 21.172], [0.774, 7.21, 13.996], [7.664, 9.28, 16.093], [9.32, 7.394, 17.596], [2.68, 0.454, 16.868], [9.332, 1.322, 14.27], [7.501, 6.906, 19.382], [2.044, 5.335, 19.02], [3.956, 7.719, 17.586], [4.466, 8.202, 14.533], [9.051, 1.899, 12.455], [8.409, 0.162, 9.607], [0.539, 9.148, 13.512], [2.882, 6.996, 14.24], [6.489, 5.124, 10.642], [4.933, 0.821, 10.726], [3.5, 5.382, 14.991], [4.83, 2.698, 11.217], [2.054, 10.098, 14.085]]}, "structure_after_r2SCAN": {"cell_angstrom": [10.5, 10.5, 28.0], "elements": "Si O Si O O O O O O Si O O Si O O O Si O O O Si O O O Si O O O O O Si O Si Si Si Si Si Si O O O O O Si Si O O O Si O O Si O Si Si O O Si O Si O O O O Si O O O O O Si O O O O Hf O O O O Hf O O Hf O Hf Hf O O O O O Hf O Hf O Hf O Hf Hf Hf O Hf O Hf O Hf O Hf O O Hf O O Hf O Hf O O O O O O Hf Hf Hf Hf O O O O Hf O O O O O O O O O Hf O O O O O O Mg O Mg Zr O O Mg Mg Zr Mg O O Mg O", "tags": "110101100111101110000000111110101111000111001001001010011001101110010001122221121222121211112112111212122211222112112211121112211222222211112212111111111111111111", "positions_angstrom": [[10.217, 6.327, 14.419], [9.479, 5.597, 13.169], [9.562, 9.841, 6.29], [0.525, 9.278, 11.452], [8.583, 8.67, 5.682], [0.529, 4.13, 11.719], [1.394, 1.512, 11.71], [3.155, 3.699, 7.845], [9.185, 4.072, 5.585], [3.629, 5.239, 11.337], [2.335, 10.461, 9.911], [10.302, 0.627, 9.711], [7.628, 8.062, 9.53], [2.905, 9.26, 7.577], [4.299, 8.862, 9.686], [5.816, 3.544, 9.668], [2.779, 9.099, 9.179], [1.441, 1.63, 7.28], [7.373, 2.01, 5.764], [2.531, 6.176, 7.295], [7.741, 3.559, 6.216], [5.068, 5.57, 7.574], [2.299, 7.861, 5.354], [6.284, 1.317, 8.036], [0.961, 0.292, 10.688], [1.31, 2.982, 9.558], [9.235, 8.553, 9.663], [5.107, 4.88, 11.781], [9.624, 2.364, 17.269], [8.574, 0.166, 7.306], [5.728, 9.134, 13.591], [7.752, 3.458, 7.871], [5.289, 9.782, 10.654], [6.824, 2.604, 8.912], [8.101, 2.647, 11.63], [9.815, 5.176, 11.681], [7.122, 0.737, 6.779], [2.515, 6.272, 5.677], [0.587, 4.054, 7.3], [2.568, 3.209, 16.671], [10.628, 5.179, 15.474], [3.475, 5.573, 9.714], [2.121, 0.061, 5.376], [1.067, 1.28, 5.711], [8.467, 8.839, 14.566], [4.037, 5.784, 5.2], [10.129, 0.573, 5.377], [1.528, 8.031, 9.473], [3.575, 5.255, 8.129], [0.416, 9.106, 6.801], [8.473, 4.272, 11.198], [7.108, 8.424, 6.38], [10.287, 6.53, 10.868], [5.492, 5.781, 6.014], [1.964, 9.177, 6.251], [6.886, 9.474, 10.041], [5.175, 9.011, 12.066], [1.657, 3.068, 8.017], [7.347, 8.009, 7.94], [1.534, 3.031, 11.143], [7.303, 6.769, 10.298], [6.373, 9.893, 6.221], [2.928, 6.349, 12.241], [3.028, 3.615, 11.451], [0.159, 8.031, 10.357], [0.985, 2.749, 5.002], [1.237, 5.369, 5.129], [7.819, 1.981, 10.09], [6.233, 7.219, 5.748], [6.572, 4.59, 5.688], [0.334, 4.105, 5.7], [7.278, 8.61, 13.49], [0.806, 2.085, 14.972], [2.708, 8.278, 21.067], [0.945, 3.344, 22.882], [4.456, 7.164, 21.354], [6.202, 5.757, 20.868], [5.771, 0.169, 14.067], [4.682, 7.036, 19.306], [7.961, 0.537, 22.819], [9.663, 5.878, 18.734], [4.452, 3.348, 22.88], [0.951, 0.535, 22.825], [4.45, 1.913, 21.356], [4.24, 2.466, 14.663], [0.956, 7.161, 21.36], [1.116, 8.258, 17.607], [7.948, 3.347, 22.878], [0.472, 10.085, 17.857], [7.829, 1.935, 19.136], [0.65, 4.61, 18.234], [8.137, 2.212, 15.107], [9.699, 4.497, 22.455], [9.613, 9.868, 14.066], [6.178, 5.629, 18.711], [2.695, 0.501, 20.87], [9.67, 0.91, 18.695], [9.101, 7.376, 14.899], [7.664, 8.357, 17.621], [2.698, 4.496, 22.456], [2.611, 0.491, 18.662], [6.2, 3.028, 21.06], [2.648, 1.24, 15.017], [4.449, 5.788, 22.822], [0.946, 1.91, 21.353], [4.463, 8.596, 22.882], [6.222, 0.587, 18.643], [2.506, 7.672, 16.258], [6.202, 4.498, 22.45], [7.956, 8.597, 22.88], [6.207, 8.281, 21.059], [6.266, 2.058, 14.431], [1.04, 6.993, 19.191], [9.7, 5.757, 20.875], [4.352, 4.106, 16.263], [3.827, 5.624, 17.574], [9.71, 9.749, 22.451], [9.71, 8.278, 21.067], [5.722, 9.277, 17.922], [1.018, 1.683, 19.245], [6.276, 3.834, 15.532], [0.961, 8.594, 22.888], [6.232, 6.888, 17.136], [7.54, 3.038, 17.007], [0.642, 3.52, 16.483], [7.952, 1.913, 21.349], [6.209, 9.746, 22.45], [8.147, 9.972, 18.677], [2.85, 8.973, 18.502], [6.204, 0.504, 20.868], [7.948, 5.789, 22.827], [7.956, 7.164, 21.355], [4.453, 0.537, 22.824], [2.698, 3.025, 21.07], [9.705, 0.503, 20.864], [2.693, 5.752, 20.872], [5.715, 3.857, 17.972], [8.152, 4.763, 18.024], [4.388, 1.346, 19.181], [6.676, 2.656, 12.438], [0.95, 5.786, 22.832], [2.708, 9.746, 22.456], [6.318, 1.442, 16.874], [9.699, 3.031, 21.062], [0.982, 7.257, 13.954], [7.855, 9.344, 15.949], [9.669, 7.483, 17.487], [3.005, 0.512, 16.756], [9.631, 1.375, 14.191], [7.853, 6.971, 19.27], [2.379, 5.388, 18.916], [4.308, 7.788, 17.477], [4.779, 8.175, 14.507], [9.219, 1.839, 12.343], [8.532, 0.155, 9.656], [0.801, 9.186, 13.461], [3.123, 7.042, 14.206], [6.606, 5.114, 10.682], [5.08, 0.84, 10.716], [3.741, 5.399, 14.871], [4.95, 2.703, 11.302], [2.338, 10.127, 13.996]]}, "run_times": ["melt and quench of 2 cells with the learned potential PET-MAD, 64 runs (162 atoms): 2,016 to 4,498 s each on 4 vCPUs (AMD EPYC, Intel Xeon).", "r²SCAN relaxation, 128 runs (162 atoms): 100 to 1,011 s each on 16 vCPUs (AMD EPYC, Intel Xeon).", "HSE06 single point, 4 runs (162 atoms): 415 to 846 s each on 16 vCPUs (AMD EPYC, Intel Xeon)."]}